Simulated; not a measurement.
{"film": "amorphous InGaZnO₄ of low density (5.53 g/cm³)", "defect": "an oxygen vacancy", "method": "Plane-wave PAW DFT in VASP 6.6.1, with the potentials In_d, Ga_d_GW, Zn, O and H, at 450 eV, in a periodic amorphous cell of about 72 metal atoms, made self-consistent at the one k-point (¼, ¼, ¼). Each run begins with a rough one in PBEsol, which in a charged cell gives a BRMIX warning, as it starts from neutral atoms. Every run is a single point at a structure that r²SCAN relaxed in our DFT code, in a cell that a learned potential had quenched. A defect's structure is a minimum from a search about one site. It needn't be the lowest there, nor its charge the stable one. The cell has one defect for about 100 O, and a uniform background cancels any charge. Its O are matched to the perfect film's by the least movement, which also names any vacant site, and a distance from the defect is from the nearest of that site and its H. The O K edge is the absorption of X-rays by one O's 1s electron, in the dipole approximation, as the mean of three polarisations. The cell is made self-consistent, without spin, with a whole 1s electron or half of one taken from that O and from the cell, in the meta-GGA r²SCAN or LAK. With that density held, the empty levels are found at four special k-points. A line's energy is its level, plus the cost in total energy of the whole hole in the same functional, plus one constant for each method, which puts crystalline ZnO's highest peak at 537.6 eV, the median of seven published spectra, which span 1.1 eV. Lines are Gaussians, 1 eV wide at half height, and there are no vibrations or excitations of a second electron. Everything is for 528 to 548 eV. The edge is where the cross-section first reaches 0.25 Mb, the mean energy is weighted by it, and a peak is a maximum that stands out by 3% of the highest. An initial-state shift is the depth of r²SCAN's 1s level with no hole, less the mean in the perfect cell. For that, the levels of the half of the atoms that lie furthest from the defect are aligned with the perfect cell's. The O is the hydroxyl's, or at a vacancy the one within 4 Å whose level the vacancy changes most, up or down. It's compared with the O at the same site of the perfect film. A film's spectrum would be the mean over all its O. The initial-state shifts aren't corrected for the charged defect's periodic images or background. In, Ga and Zn count as bonded to O within 2.65, 2.35 and 2.5 Å, and to H within 2.45, 2.2 and 2.25, and H to O within 1.3.", "film's_making": "The film is modelled by 8 cubic, periodic and stoichiometric cells of 168 atoms, with no surface and no hydrogen of their own. A learned potential cooled each from a melt, at 10 K/ps from 1,900 to 700 K, in a swollen box that it then released, which left it less dense, with wider voids. r²SCAN relaxed the cells to zero pressure, though a cube keeps a shear stress of about 1 GPa, and aged them: it put a vacancy (neutral, and +2) or a proton at each O, or a hydride beside each metal atom, relaxed, undid that and relaxed again, and kept any form that was over 0.04 eV lower with no O–O or metal–metal bond. A wider search can still find lower ones. A sputtered or ALD film isn't made so, and its structure may differ.", "known_errors": "At three sites in r²SCAN with a whole hole, a 3×3×3 mesh in place of the four k-points changed the cross-section by 1% on average, and moved the edge and peaks by at most 0.1 eV, though a faint peak can come or go. No larger cell was tried, and no second code has repeated a spectrum.", "lab_check": "Six measured peaks of crystalline β-Ga₂O₃, In₂O₃ and Mg(OH)₂ were compared with our nearest ones. On the scale that we had fixed beforehand, from the highest peaks of ZnO and MgO, r²SCAN's with a whole hole were 1.0 eV off on average, or 30% of the peaks' spacing, which misses our bar of 15%. That matched different peaks of MgO, so after seeing the spectra we set the scale here on ZnO alone. On it the miss is 0.5 eV (15%) with a whole hole in either functional, which is no fresh test. Half a hole does as well on the oxides, but gives no separate first peak in the hydroxide. The heights weren't checked, and we found no measured spectrum of a film like these or of a defect.", "series": "O K edges: oxygen vacancies in amorphous InGaZnO₄ of low density (5.53 g/cm³)", "cell": {"name": "cell 6, site 164", "atoms_with_no_defect": "In24 Ga24 Zn24 O96", "side_Å": 13.27, "film's_density_g/cm³": 5.53}, "charge": "+2", "metals_about_the_vacant_site_in_the_perfect_film": "In2Ga", "atoms_within_4_Å_of_the_defect_or_described_below,_by_their_numbers_in_this_cell,_xyz_in_Å": "the vacant site: 0.00 0.00 0.00; O 87: -2.12 0.19 -0.26; In 17: -0.90 1.92 0.48; Ga 43: -1.63 -1.55 -0.45; In 13: 1.69 0.90 -1.45; O 134: 2.48 -0.50 -0.20; O 153: 0.17 2.38 -1.16; O 154: -0.61 -2.59 0.61; O 100: 0.66 -0.28 -2.81; O 93: -1.21 -2.12 -2.18; In 8: 0.56 -2.32 2.28; O 150: 2.46 2.17 0.37; O 116: 1.15 -0.50 3.16; O 130: 0.18 2.69 2.11; Ga 24: 0.51 -2.14 -2.91; Ga 25: 2.84 -2.26 -0.46; Zn 69: -3.00 0.69 -2.11; Zn 58: 3.68 0.74 0.72; O 129: -2.76 2.62 0.83; Ga 45: -0.31 0.94 -3.82; O 80: -1.78 1.74 -3.08; O 99: 1.94 -2.86 -1.96; O 81: -1.33 -1.58 3.40; O 163: 2.39 -2.96 1.21", "O": "atom 87", "is": "the most changed O within 4 Å", "neighbours_(and_how_many_O_each_metal_has)": "Ga at 1.81 Å (4 O), Zn at 2.11 Å (4 O), In at 2.24 Å (4 O), In at 2.49 Å (5 O)", "from_the_defect_Å": 2.14, "in_the_perfect_film": "Ga at 1.83 Å (4 O), Zn at 1.98 Å (4 O), In at 2.16 Å (5 O), Zn at 2.49 Å (5 O)", "moved_from_there_Å": 1.03, "initial-state_shift_in_r²SCAN_eV": 1.22, "of_which_the_change_from_the_perfect_film_eV": 1.22, "absorption_in_the_perfect_film": {"cross-section_in_Mb_at_every_0.5_eV_from_528_eV": {"r²SCAN, whole hole": "0.00 0.00 0.00 0.00 0.00 0.01 0.03 0.09 0.21 0.39 0.57 0.84 1.18 1.19 1.01 0.95 0.82 0.64 0.60 0.72 0.77 0.69 0.65 0.64 0.63 0.59 0.52 0.46 0.42 0.42 0.44 0.42 0.39 0.36 0.32 0.30 0.28 0.26 0.26 0.27 0.28", "r²SCAN, half a hole": "0.00 0.00 0.00 0.00 0.01 0.03 0.06 0.14 0.23 0.32 0.42 0.67 0.98 1.10 1.11 1.14 1.02 0.81 0.79 0.91 0.89 0.82 0.82 0.84 0.84 0.78 0.70 0.62 0.57 0.56 0.54 0.51 0.47 0.43 0.39 0.37 0.33 0.31 0.32 0.32 0.32", "LAK, whole hole": "0.00 0.00 0.00 0.00 0.00 0.01 0.04 0.11 0.23 0.41 0.59 0.89 1.20 1.14 0.93 0.87 0.78 0.61 0.58 0.68 0.71 0.64 0.63 0.63 0.60 0.56 0.51 0.46 0.43 0.43 0.43 0.40 0.38 0.35 0.31 0.29 0.27 0.26 0.27 0.27 0.27"}, "peaks_in_eV_(and_Mb)": {"r²SCAN, whole hole": "534.2 (1.23), 537.9 (0.78)", "r²SCAN, half a hole": "535.4 (1.14), 537.7 (0.92)", "LAK, whole hole": "534.1 (1.22), 537.8 (0.72)"}, "edge_eV": {"r²SCAN, whole hole": 532.13, "r²SCAN, half a hole": 532.08, "LAK, whole hole": 532.05}, "mean_energy_eV": {"r²SCAN, whole hole": 538.4, "r²SCAN, half a hole": 538.77, "LAK, whole hole": 538.36}}, "absorption_with_the_defect": {"cross-section_in_Mb_at_every_0.5_eV_from_528_eV": {"r²SCAN, whole hole": "0.00 0.00 0.00 0.00 0.00 0.01 0.08 0.16 0.30 0.69 1.06 1.09 0.99 1.03 1.04 0.94 0.78 0.63 0.60 0.63 0.67 0.64 0.50 0.41 0.38 0.35 0.34 0.33 0.35 0.38 0.40 0.39 0.33 0.30 0.32 0.36 0.39 0.42 0.42 0.39 0.37", "r²SCAN, half a hole": "0.00 0.00 0.00 0.00 0.00 0.02 0.10 0.22 0.38 0.60 0.84 0.97 1.04 1.12 1.18 1.15 1.02 0.86 0.80 0.89 0.99 0.84 0.64 0.55 0.47 0.44 0.42 0.42 0.44 0.47 0.48 0.42 0.37 0.37 0.39 0.42 0.45 0.47 0.45 0.42 0.39", "LAK, whole hole": "0.00 0.00 0.00 0.00 0.00 0.04 0.13 0.19 0.34 0.77 1.07 1.03 0.95 1.02 1.01 0.87 0.68 0.56 0.58 0.64 0.67 0.61 0.46 0.38 0.37 0.34 0.32 0.31 0.33 0.37 0.39 0.38 0.33 0.31 0.34 0.37 0.40 0.41 0.40 0.37 0.35"}, "peaks_in_eV_(and_Mb)": {"r²SCAN, whole hole": "533.3 (1.11), 534.8 (1.06), 538.1 (0.68), 543.1 (0.40), 546.7 (0.43)", "r²SCAN, half a hole": "535.1 (1.18), 538.0 (0.99), 542.8 (0.48), 546.4 (0.47)", "LAK, whole hole": "533.1 (1.09), 534.7 (1.04), 538.0 (0.67), 543.2 (0.40), 546.5 (0.41)"}, "edge_eV": {"r²SCAN, whole hole": 531.9, "r²SCAN, half a hole": 531.62, "LAK, whole hole": 531.82}, "mean_energy_eV": {"r²SCAN, whole hole": 538.21, "r²SCAN, half a hole": 538.38, "LAK, whole hole": 538.15}}, "change_from_the_perfect_film_eV": {"edge": {"r²SCAN, whole hole": -0.24, "r²SCAN, half a hole": -0.46, "LAK, whole hole": -0.23}, "mean energy": {"r²SCAN, whole hole": -0.19, "r²SCAN, half a hole": -0.39, "LAK, whole hole": -0.22}}, "run_times": ["r²SCAN ground state, with core levels and field gradients, in VASP, 2 runs (167 to 168 atoms): 847 to 979 s each on 16 vCPUs (Intel Xeon).", "r²SCAN single point with a core hole, and its absorption at that density, in VASP, 2 runs (167 to 168 atoms): 2,389 to 3,266 s each on 16 vCPUs (AMD EPYC, Intel Xeon).", "r²SCAN single point with half a core hole, and its absorption at that density, in VASP, 2 runs (167 to 168 atoms): 2,492 to 2,557 s each on 16 vCPUs (AMD EPYC).", "LAK single point with a core hole, and its absorption at that density, in VASP, 2 runs (167 to 168 atoms): 2,262 to 2,383 s each on 16 vCPUs (Intel Xeon).", "LAK ground state, with core levels and field gradients, in VASP, 2 runs (167 to 168 atoms): 813 to 924 s each on 16 vCPUs (AMD EPYC, Intel Xeon)."]}